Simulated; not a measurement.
{"material": "A free film of wurtzite (P6₃mc) GaN with (10-10) faces, 6 layers of cations thick, in a 2×1 cell, at its crystal's own lattice, with 2 × (H2O taken up) on each face of the cell", "series": ["A free film of a compound in the phase wurtzite (P6₃mc) with (10-10) faces, 6 layers of cations thick, in a 2×1 cell, at its crystal's own lattice, with 2 × (H2O taken up) on each face of the cell. What changes is the compound.", "A free film of wurtzite (P6₃mc) GaN with (10-10) faces, 6 layers of cations thick, in a 2×1 cell, at its crystal's own lattice, with n × (H2O taken up) on each face of the cell. What changes is the number n.", "A free film of wurtzite (P6₃mc) GaN with (10-10) faces, 6 layers of cations thick, in a 2×1 cell, at its crystal's own lattice, with both faces ended alike. What changes is the ending."], "method": "Plane-wave PAW DFT in VASP 6.6.1, with static nuclei and a 600 eV cutoff, on a neutral periodic film of Ga24N24H8O4 with 14 Å of vacuum and a dipole correction. It was cut from the crystal's r²SCAN+rVV10 structure (indexed on a cell of 3.185, 3.185 and 5.188 Å at 90.0°, 90.0° and 120.0°), with a face of 6.369 × 5.188 Å at 90.0°. Energies are on a 3×2 k-mesh that is shifted off Γ. Levels are on a 3×4 one with Γ, which can miss a band's edge, and so are HSE06's energies, as differences from r²SCAN+rVV10's. One-shot HSE06 is HSE06's energy and levels on r²SCAN+rVV10's orbitals, without self-consistency. There is no vibrational energy, substrate or electrode. The learned potential PET-MAD, with an electrostatic term of ours, relaxed 740 arrangements of a face on 2 cuts of the crystal, with the inside held, and then 58 whole films. It also relaxed 9 starts made from the forms that like films take at another thickness or strain, in a smaller cell or in a like compound. With steps from PET-MAD, r²SCAN+rVV10 relaxed 4 structures, and this is the lowest that keeps the phase. The others ended +0.24, +0.29 and +0.35 eV from it. No larger cell was searched, and no other phase unless this film or a like one fell into it. Its cations were cut only as they can be in the face's smallest cell. Every atom was free, with no symmetry. The other functionals' values are single points on that structure and on its crystal's. By our own marks, a film keeps its phase if at most a twentieth of its middle layers' bonds break, as few are new, and as vectors they lie within 0.28 Å of the crystal's on average. A bond that moves by over 1.2 Å counts as broken.", "known_errors": ["r²SCAN+rVV10's adsorption energies of water, with no vibrations, against 10 heats measured on oxides' powders: 39% off on average (our mark is 25%), and 10 are too large in size; the changes between them are 59% off (mark 50%), and 26 of 33 go the right way. This missed our marks.", "r²SCAN+rVV10's adsorption energies of water and ammonia, with no vibrations, against 6 from thermal desorption off single faces of TiO2 and MgO: 24% off on average (our mark is 25%), and 5 are too large in size; the changes between them are 40% off (mark 50%), and 6 of 6 go the right way. This met our marks.", "r²SCAN+rVV10's surface energies with water, against 7 measured on powders: 62% off on average (our mark is 25%), and 0 are too large in size; the changes between them are 92% off (mark 50%), and 13 of 17 go the right way. This missed our marks.", "The crystals' ionisation energies in HSE06, one-shot or self-consistent, against 9 from photoemission on oxides and GaN: 7% off on average (our mark is 10%), and 3 are too large in size; the changes between them are 71% off (mark 50%), and 24 of 27 go the right way. This missed our marks.", "A search with twice the effort, from another seed, found a lower form, by over 0.02 J/m², in 3 of 34 films with an ending or moved ions that keep their phase. The largest gain was 0.09 J/m², or 8% of their mean surface energy.", "The records give the forms so found, but a film with no such start may have missed as much.", "With hydrogen on the faces, the levels depend on which of several nearly tied arrangements is lowest. In 33 of our first 94 watered films with several forms, those within 0.1 eV of each other differed by over 0.5 eV in the vacuum's step, and by up to 1.9 eV, or 30% of an ionisation energy.", "In PBEsol, Quantum ESPRESSO's energies for each area differ from VASP's by 1.1% on average, in 82 of our bare films.", "On average over the 22 of our bare GaN films that had both, one-shot HSE06 differs from self-consistent HSE06 by 0.2% in the energy for each area, +0.15 eV (+2.4%) in the ionisation energy and -0.00 eV (-0.1%) in the gap."], "thickness_at_the_crystal's_density_nm": 1.65, "r²SCAN+rVV10_phase": "Of the 48 bonds that its middle has as cut, it has broken 0, and it has made 0 new. As vectors they lie 0.01 Å from the crystal's. The coordination there is 4.0. So it keeps its phase.", "energies": {"about": "The film's energy over that of its crystal and the gases, for the area of its two faces, so it's their mean. The cell takes up 4 H2O, as free molecules at 0 K.", "surface_energy_J_per_m2": {"r²SCAN+rVV10": -0.485, "r²SCAN": -0.589, "PBEsol": -0.52, "LDA": -0.697, "one-shot HSE06": -0.487}, "the_compound's_usual_phase": "wurtzite (P6₃mc)", "the_film's_energy_over_that_phase's_crystal_and_the_gases_meV_per_cation": {"r²SCAN+rVV10": -83.3, "r²SCAN": -101.3, "PBEsol": -89.4, "LDA": -119.8, "one-shot HSE06": -83.6}, "coverage": "6.05 × (H2O taken up) per nm²", "energy_of_the_change_from_the_bare_film_eV": {"for": "each (H2O taken up)", "r²SCAN+rVV10": -2.661, "r²SCAN": -2.542, "PBEsol": -2.363, "LDA": -2.694, "one-shot HSE06": -2.349, "methods_agree_on_the_sign": "yes"}}, "r²SCAN+rVV10_stress": {"about": "The film's stress beyond its crystal's, as the mean of its two faces. It's positive where a face would shrink, and x is along the cell's first axis.", "surface_stress_N_per_m": {"xx": 0.63, "yy": -0.21, "xy": 0.73}}, "r²SCAN+rVV10_polarisation": {"cations'_mean_shift_against_the_anions_along_x_y_and_the_normal_A": {"in_the_crystal": [0.0, 0.64, 0.0], "in_the_film's_middle": [-0.001, 0.64, 0.0]}, "about_that_shift": "The film's is the crystal's, plus the mean change in each middle cation's offset from the centre of the 5 anions that are its nearest in the unstrained crystal.", "that_shift_in_the_middle_along_the_crystal's_as_percent_of_it": 100}, "levels_eV": {"the_top's_vacuum_over_the_bottom's": {"r²SCAN+rVV10": 0.0, "r²SCAN": 0.0, "PBEsol": 0.0, "LDA": 0.0}, "about_the_edges": "Against the vacuum beside each face. The film's own edges are its last filled and first empty levels, wherever in the film they lie. The crystal's edges are those of the bulk, placed by the mean potential at the middle layers' cations, so they leave out surface states and confinement.", "the_film's_own_edges": {"r²SCAN+rVV10": {"top": {"ionisation_energy": 5.35, "electron_affinity": 2.79}, "bottom": {"ionisation_energy": 5.35, "electron_affinity": 2.79}, "gap": 2.56}, "one-shot HSE06": {"top": {"ionisation_energy": 5.9, "electron_affinity": 2.47}, "bottom": {"ionisation_energy": 5.91, "electron_affinity": 2.47}, "gap": 3.43}}, "the_crystal's_edges": {"r²SCAN+rVV10": {"top": {"ionisation_energy": 5.29, "electron_affinity": 3.01}, "bottom": {"ionisation_energy": 5.29, "electron_affinity": 3.01}, "gap": 2.28}, "one-shot HSE06": {"top": {"ionisation_energy": 5.84, "electron_affinity": 2.68}, "bottom": {"ionisation_energy": 5.84, "electron_affinity": 2.68}, "gap": 3.16}}, "change_in_the_crystal's_ionisation_energy_from_the_bare_film_as_the_faces'_mean": {"r²SCAN+rVV10": -0.76, "one-shot HSE06": -0.76, "methods_agree_on_the_sign": "yes"}}, "r²SCAN+rVV10_structure": {"about": "Coordinations are Hoppe's effective ones, with their weighted bond lengths. An anion's charge is Bader's, with its hydrogens'. A face's anions are those down to 1.2 Å under its outer layer of cations.", "space_group_within_0.05_A": "P1", "its_cut_leaves_two_like_faces": true, "the_crystal": {"coordination": 4.0, "bond_A": 1.949, "bader_charge_e": 1.62, "anions": ["4 N on 4 cations at 1.95 Å, -1.62 e"]}, "layers_of_cations_from_the_top": {"coordination": [3.9, 4.0, 4.0, 4.0, 4.0, 3.9], "bond_A": [1.917, 1.949, 1.948, 1.948, 1.949, 1.917], "bader_charge_e": [1.71, 1.62, 1.62, 1.62, 1.62, 1.71]}, "each_face's_anions_and_any_foreign_ones_inside": {"top": ["2 N on 4 cations at 1.95 Å, -1.62 e", "2 NH2 on 2 cations at 1.98 Å, -0.50 e", "2 O on 2 cations at 1.83 Å, -1.29 e"], "bottom": ["2 N on 4 cations at 1.95 Å, -1.62 e", "2 NH2 on 2 cations at 1.98 Å, -0.50 e", "2 O on 2 cations at 1.83 Å, -1.29 e"]}, "cell_A": [[6.369, 0.0, 0.0], [0.0, 5.188, 0.0], [0.0, 0.0, 33.4]], "fractional_positions": {"H": "0.7455 0.9707 0.7899; 0.7176 0.7040 0.7650; 0.0878 0.4561 0.7506; 0.8297 0.4041 0.7403; 0.5797 0.9033 0.2597; 0.8378 0.9552 0.2494; 0.4677 0.2032 0.2350; 0.4954 0.4700 0.2101", "N": "0.7433 0.8968 0.7617; 0.9826 0.3691 0.7319; 0.5006 0.8788 0.6792; 0.9983 0.8781 0.6787; 0.2526 0.3783 0.6516; 0.7508 0.3795 0.6505; 0.2505 0.8785 0.5964; 0.7502 0.8790 0.5962; 0.0015 0.3788 0.5687; 0.5003 0.3784 0.5686; 0.0007 0.8783 0.5139; 0.5005 0.8783 0.5137; 0.7508 0.3783 0.4862; 0.2504 0.3781 0.4862; 0.2503 0.8779 0.4314; 0.7516 0.8782 0.4313; 0.5004 0.3783 0.4038; 0.0003 0.3779 0.4036; 0.5009 0.8786 0.3495; 0.0027 0.8774 0.3484; 0.7483 0.3772 0.3212; 0.2507 0.3778 0.3208; 0.7326 0.8683 0.2681; 0.4933 0.3960 0.2383", "O": "0.2490 0.9064 0.7587; 0.5281 0.3708 0.7305; 0.2780 0.8699 0.2696; 0.9991 0.4055 0.2413", "Ga": "0.0081 0.9915 0.7339; 0.4856 0.0195 0.7336; 0.5028 0.5040 0.6796; 0.0007 0.5045 0.6769; 0.2514 0.0013 0.6515; 0.7480 0.0037 0.6513; 0.2516 0.5018 0.5963; 0.7504 0.5025 0.5959; 0.0004 0.0022 0.5689; 0.5004 0.0019 0.5687; 0.0008 0.5018 0.5137; 0.5004 0.5017 0.5136; 0.2503 0.0016 0.4863; 0.7509 0.0017 0.4863; 0.2503 0.5014 0.4312; 0.7505 0.5016 0.4312; 0.5005 0.0018 0.4041; 0.0015 0.0011 0.4037; 0.4981 0.5027 0.3487; 0.0013 0.5004 0.3485; 0.7508 0.0036 0.3231; 0.2528 0.0030 0.3204; 0.2356 0.5186 0.2664; 0.7582 0.4907 0.2661"}}, "notes_on_the_results": {"doubts": ["It lies on another cut of the crystal than the one that breaks the fewest bonds, on which it ended higher or left its phase. Its cut leaves part of a rumpled layer on each face, so each of its layers here joins parts of two. Like films may lie on either cut, and a difference between them can be mainly due to that.", "The bare film that its change counts from lies on another cut of the crystal, so that change includes rearranging the film from one cut to the other."]}, "run_times": ["a crystal's r²SCAN+rVV10 relaxation in VASP, with steps from PET-MAD (4 atoms): 391 s on 8 vCPUs (AMD EPYC).", "a search of the faces with the learned potential PET-MAD, 7 runs (24 to 60 atoms): 91 to 346 s each on 16 vCPUs (AMD EPYC, Intel Xeon).", "a film's r²SCAN+rVV10 relaxation in VASP, with steps from PET-MAD, 2 runs (24 atoms): 318 to 389 s each on 16 vCPUs (AMD EPYC).", "a film's r²SCAN+rVV10 relaxation in VASP, with steps from PET-MAD, 4 runs (60 atoms): 427 to 1,667 s each on 32 vCPUs (AMD EPYC).", "relaxations with the learned potential PET-MAD, 7 runs (24 to 60 atoms): 16 to 37 s each on 8 vCPUs (AMD EPYC, Intel Xeon).", "a film's single points in VASP, in r²SCAN+rVV10, r²SCAN, PBEsol and the LDA, with Bader's charges by critic2 (60 atoms): 669 s on 32 vCPUs (AMD EPYC).", "a film's one-shot HSE06 single point in VASP, after one in r²SCAN+rVV10 (60 atoms): 2,412 s on 32 vCPUs (AMD EPYC).", "a crystal's single points in VASP, in r²SCAN+rVV10, r²SCAN, PBEsol and the LDA, with Bader's charges by critic2, 3 runs (4 to 8 atoms): 149 to 286 s each on 8 vCPUs (AMD EPYC).", "a crystal's one-shot HSE06 single point in VASP, after one in r²SCAN+rVV10 (8 atoms): 245 s on 16 vCPUs (Intel Xeon).", "a crystal's one-shot HSE06 single point in VASP, after one in r²SCAN+rVV10, 2 runs (4 atoms): 320 to 373 s each on 8 vCPUs (AMD EPYC).", "a film's single points in VASP, in r²SCAN+rVV10, r²SCAN, PBEsol and the LDA, with Bader's charges by critic2 (24 atoms): 377 s on 16 vCPUs (Intel Xeon).", "a film's one-shot HSE06 single point in VASP, after one in r²SCAN+rVV10 (24 atoms): 595 s on 16 vCPUs (Intel Xeon).", "a molecule's r²SCAN+rVV10 relaxation in VASP, and its single points in the other functionals (3 atoms): 457 s on 16 vCPUs (AMD EPYC)."]}